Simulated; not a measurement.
{"formula": "Tb3CuSnS7", "space_group": "P6_3", "property": "point defect", "of": {"defect": "Tb on Cu's site"}, "method": {"name": "HSE06 supercell at one k-point, with the atoms held where r²SCAN left them after a search in PBEsol, and corrected for its size, with the 4f electrons of Tb held in the core, as many as Tb³⁺ has", "program": "VASP 6.6.1, with our DFT code for the band gap and the permittivities, and pydefect 0.10.1 for the correction", "known_error": "This sort of defect wasn't checked systematically, but donors' levels deeper than 0.1 eV were 0.3 eV from measured ones on average, and anion vacancies' 0.5 eV; any level at which the 4f shell of Tb gains or loses an electron is missing, and so is any charge that needs one."}, "notes": ["Charges from +2 to 0 were calculated, in a supercell of 48 atoms whose images lie 9.8 Å apart. There, at one mean-value k-point, away from Γ, VASP relaxed ten defect structures with PBEsol, and then, with r²SCAN, the best at each charge that the defect held. A relaxation stops, often at its first step in the second functional, once it is predicted to gain under 4 meV more in the first or 8 meV in the second, and that gain is counted. One that runs out of steps may have up to 50 meV left. The size correction (after Kumagai and Oba) uses a static permittivity of 14.5 to 15.6 by axis.", "Only the nearest neighbours are listed, so longer bonds may be left out.", "The remaining notes are on the crystal's structure and ground state.", "Tb is calculated as trivalent, with its 4f electrons held in the core, so their moment and levels are left out. Its PAW file is pslibrary's, regenerated with an added f projector that was set by agreement with VASP.", "r²SCAN puts Cu's and Ag's filled d levels too high, so such a compound's gap is typically 0.6 to 1.1 eV too narrow, and can close.", "The ground state's values with spin–orbit coupling are our DFT code's without it, plus the changes that VASP finds in r²SCAN, since our DFT code can't add it with our PAW files that hold 4f electrons in the core."], "caution": "Some of these results are doubtful; see the notes after them.", "values": {"host_band_gap_eV": 2.56, "stable_charges": null, "transition_levels": [{"charges": "+2/0", "above_valence_band_eV": null, "below_conduction_band_eV": null}]}, "structure": {"cell": {"a": 9.756, "c": 6.251}, "sites": [["Tb", "6c", 0.1522, 0.3601, 0], ["Cu", "2a", 0, 0, 0.1122], ["Sn", "2b", "1/3", "2/3", 0.4342], ["S", "2b", "1/3", "2/3", 0.815], ["S", "6c", 0.0829, 0.5615, 0.2555], ["S", "6c", 0.1152, 0.2604, 0.5802]], "relaxed_in": "r²SCAN", "starting_structure": "a calculated one from the Materials Project"}, "ground_state": {"method": "r²SCAN", "program": "our DFT code", "energy_above_hull_meV_per_atom": 1, "magnetic_order_without_4f_moments": "none"}, "notes_on_the_results": {"notes": ["VASP then ran HSE06 on four of the defect's structures and on the perfect cell, with the atoms held. Those are the states that were stable in r²SCAN or might become so, and the hybrid hasn't tested any other charge. The valence-band top is the perfect cell's highest level, moved by r²SCAN's step from its k-point to the true top, and the gap of 2.6 eV is HSE06's by our DFT code. These values leave out spin–orbit coupling, which hardly changes the ground state's gap. The 4f electrons of Tb are held in the core, so any band edge, level or trapping that they would bring is left out.", "As the Fermi level rises through the gap, the defect's charge seems to go from +2 to 0. (+2/0) isn't settled: at a charge of +1, the study in r²SCAN, with self-interaction taken out, traps its electron, and the hybrid binds it less than that study does, and by under 0.6 eV if at all, on a structure from that study. Whatever that state's energy, the charges +2 and 0 cross 1.94 eV above the valence-band top and 0.62 eV below the conduction-band bottom. The charge of 0 may not be stable at all, since the state at a charge of +1 may lie lower. No negative state was found to be stable in the gap.", "Counting from the valence-band top, the study from r²SCAN's energies, in the same gap, has (+2/+1) at 1.77 eV; (+1/0) unsettled at 2.09 eV. That study's energy at a charge of +1 isn't plain r²SCAN's, whose self-interaction tends to spread a carrier. The trapped electron's energy is taken from its orbital, as calculated in the same structure without that carrier. Not all of that study's levels are settled.", "At a charge of +2, it has 6 S at 2.59 to 2.80 Å and 1 Cu at 2.83 Å, where Cu had 3 S at 2.21 Å, and lies 1.1 Å off the site, and one Cu atom has moved 0.8 Å away from the defect's site. At a charge of 0, it has 6 S at 2.60 to 2.78 Å and 1 Cu at 2.86 Å, where Cu had 3 S at 2.21 Å, and lies 1.2 Å off the site, and one Cu atom has moved 0.9 Å away from the defect's site.", "With self-interaction taken out, the study in r²SCAN traps an electron 0.79 eV from the conduction-band bottom, at a charge of +1. Methods can differ by half an eV or more on such a carrier, even on one structure.", "No run was made at a negative charge, since the search stops where PBEsol shows no level of the defect's own for more electrons, so such a state isn't ruled out.", "These further numbers aren't settled. A state at a charge of +1 isn't counted, since a carrier is bound less than in r²SCAN with its self-interaction taken out. If it is counted, then by HSE06's own states, at +2, +1 and 0, the metastable (+2/+1) lies 0.47 eV below the conduction-band bottom.", "HSE06 often makes so wide a gap too narrow, by a few tenths of an eV or, in the widest, by over 2 eV, so levels may lie further from one edge or both than is given, and one just inside the true gap may be missed."]}, "run_times": {"this_property": ["Our DFT code, r²SCAN single point (24 atoms, 36 k-points): 23 s on 4 vCPUs (AMD EPYC).", "Our DFT code, HSE06 single point with band energies (24 atoms, 36 k-points, bands at 1 k-point): 4.8 min on 16 vCPUs (AMD EPYC).", "Our DFT code, r²SCAN single point with band energies (24 atoms, 45 k-points, bands at 4 k-points): 35 s on 4 vCPUs (AMD EPYC).", "Our DFT code, r²SCAN DFPT Γ-point phonons, permittivity and Born charges with their ground state (24 atoms, 45 k-points, 288-point k-mesh for the field's response in a reduced basis): 32 min on 16 vCPUs (AMD EPYC).", "pydefect, finite-size charge corrections, 14 runs: 2 to 3 s each on 4 vCPUs, summing to 30 s.", "Its runs, timed or not, include those on the perfect crystal, and the semilocal search for the defect's structures."]}}